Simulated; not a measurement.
{"formula": "GdDyCu2O2S2", "space_group": "P4mm", "property": "relaxed structure and formation energy", "method": {"name": "r²SCAN", "program": "our DFT code", "known_error": "On compounds of trivalent lanthanides with 4f in the core in our tests, it missed measured volumes by 1.5% and five formation enthalpies by 0.1 eV per atom on average. Its competing phases and elements may have used any of our builds. Put on one zero, their energies agreed within 0.13 meV per atom in nine of ten, but about one magnetic run in fifty ended in another state."}, "notes": ["A learned potential took the relaxation's first steps, and DFT finished it. No distortion of lower symmetry was looked for, except any that an order of spins or orbitals brings, so the crystal may be unstable against one.", "The hull is built from a list of measured and predicted phases of these elements, in the same method. Most of those were relaxed by a learned potential and then loosely by DFT, which in a few left the potential's cell as it was.", "A label such as S1 counts that element's sites, in the structure's order.", "Our list of phases has no other structure of this formula, so none was compared.", "Dy is calculated as trivalent, with its 4f electrons held in the core, so their moment and levels are left out. Its PAW file is pslibrary's, regenerated with an added f projector that was set by agreement with VASP.", "Holding 4f in the core leaves false steps in formation energy from one lanthanide to the next. In our tests against measurement, and relative to La₂O₃, the sesquioxides in plain r²SCAN are bound too weakly by 0.4 eV for each Pr, 0.25 for Nd and 0.1 for Sm, and too strongly by up to 0.1 for Tb to Er and 0.2 for Tm. Gd's and Lu's, with 4f in the valence, are 0.15 and 0.2 too weak on that scale. The steps are smaller in alloys. The energy above the hull mostly cancels these steps. A frozen 4f shell overstates the lanthanides' contraction. In our r²SCAN tests against measured cells, insulators' volumes were typically 2% too large with Pr or Nd and 1 to 2% too small with Dy to Tm, against 0.5% too large with Y, La or Lu.", "Its gap is called direct or indirect in the zone of the magnetic cell, which is twice as large as the crystal's primitive cell and folds its bands.", "The gap in r²SCAN is typically 20 to 30% too narrow, by our tests.", "r²SCAN can choose the wrong magnetic order, or give one to a crystal that really has none."], "values": {"formation_energy_eV_per_atom": -2.24, "energy_above_hull_meV_per_atom": 25, "band_gap_eV": 1.95, "gap_is_direct": true, "least_direct_gap_eV": 1.95, "density_g_per_cm3": 7.39, "volume_Å3_per_atom": 15.25, "magnetic_order_without_the_4f_moments_of_Dy": "antiferromagnetic", "kind_of_order_is_decided_in_this_method": true, "net_moment_without_the_4f_moments_of_Dy_μB_per_formula_unit": 0.0, "dimensions_of_bonding": 3, "is_polar": true, "nearest_neighbours_Å": {"Dy–O": 2.22, "Gd–O": 2.25, "Cu–S": 2.39}, "neighbours": {"Gd": "4 O at 2.25 Å and 4 S at 3.12 Å [1 more S at 3.90 Å]", "Dy": "4 O at 2.22 Å and 4 S at 3.13 Å", "Cu": "4 S (2 at 2.39 and 2 at 2.40 Å) and 4 Cu at 2.70 Å [CuS₄ tetrahedron]", "O": "2 Dy at 2.22 Å and 2 Gd at 2.25 Å", "S1": "4 Cu at 2.39 Å and 4 Dy at 3.13 Å", "S2": "4 Cu at 2.40 Å and 4 Gd at 3.12 Å"}, "shortest_distances_of_other_pairs_Å": {"Gd–Dy": 3.56, "Dy–Cu": 3.57, "Gd–Cu": 3.57, "Gd–Gd": 3.82, "Dy–Dy": 3.82}, "lowest_mixture_of_other_formulas": [{"formula": "Cu3S2", "space_group": "P-42_1m", "share_of_atoms": 0.312, "formation_energy_eV_per_atom": -0.267, "structure_is_by_analogy": true}, {"formula": "Dy2O2S", "space_group": "P-3m1", "share_of_atoms": 0.312, "formation_energy_eV_per_atom": -3.559, "structure_is_from": "the Materials Project"}, {"formula": "Gd2O2S", "space_group": "P-3m1", "share_of_atoms": 0.312, "formation_energy_eV_per_atom": -3.422, "structure_is_from": "the Materials Project"}, {"formula": "Cu", "share_of_atoms": 0.062}], "energy_above_that_mixture_meV_per_atom": 25}, "structure": {"cell": {"a": 3.821, "c": 8.355}, "sites": [["Gd", "1a", 0, 0, 0], ["Dy", "1b", 0.5, 0.5, 0.2782], ["Cu", "2c", 0.5, 0, 0.6386], ["O", "2c", 0.5, 0, 0.1433], ["S", "1a", 0, 0, 0.4673], ["S", "1b", 0.5, 0.5, 0.8124]], "relaxed_in": "r²SCAN", "before_relaxation": {"source": "a calculated one from the Open Quantum Materials Database", "space_group": "P4mm", "cell": {"a": 3.828, "c": 8.333}, "sites": [["Gd", "1a", 0, 0, 0], ["Dy", "1b", 0.5, 0.5, 0.278], ["Cu", "2c", 0.5, 0, 0.6396], ["O", "2c", 0.5, 0, 0.142], ["S", "1a", 0, 0, 0.467], ["S", "1b", 0.5, 0.5, 0.8136]]}}, "notes_on_the_results": {"notes": ["Through its 4 O and 4 S, Gd shares faces with 4 Gd, edges with 4 Dy and 4 Cu, and corners with 4 Gd and 8 Cu. Through its 4 O and 4 S, Dy shares faces with 4 Dy, edges with 4 Gd and 4 Cu, and corners with 4 Dy and 8 Cu. Through its 4 S, Cu shares edges with 2 Gd, 2 Dy and 4 Cu, and corners with 4 Gd, 4 Dy and 4 Cu (Cu–S–Cu 106°).", "The formation energy is relative to ferromagnetic hcp Gd, hcp Dy (taken without spin, though weak 5d moments would lower that metal by about 20 meV per atom in r²SCAN with 4f frozen), fcc Cu, O₂ molecules and orthorhombic S₈."]}, "run_times": {"relaxation_and_ground_state": ["The learned potential PET-OMat, first guess at the structure, which DFT may not use (8 atoms): 8 s on 4 vCPUs (AMD EPYC).", "Our DFT code, r²SCAN single point, 12 runs (spin-polarised): from 13 s (8 atoms, 72 k-points, light settings) to 60 s (16 atoms, 150 k-points) on 4 vCPUs (Intel Xeon), summing to 5.1 min.", "Our DFT code, r²SCAN relaxation (8 atoms, 72 k-points, spin-polarised, 5 steps): 26 s on 4 vCPUs (Intel Xeon).", "Our DFT code, r²SCAN single point with band energies (16 atoms, 150 k-points, bands at 45 k-points, spin-polarised): 26 s on 16 vCPUs (Intel Xeon).", "Our DFT code, r²SCAN single point with band energies (16 atoms, 150 k-points, bands at 3 k-points, spin-polarised): 69 s on 4 vCPUs (Intel Xeon).", "Together these used 34 vCPU-minutes."]}}